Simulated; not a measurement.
{"formula": "C8H12FN7O3", "space_group": "P-1", "property": "spin–orbit splittings at the band edges", "method": {"name": "r²SCAN with spin–orbit coupling", "program": "dft", "known_error": "In our tests on 11 semiconductors with no atom heavier than tellurium, r²SCAN's split-off energies were typically 5% under the measured ones (in Carrier and Wei, arXiv:cond-mat/0403409), while its gaps are usually too narrow, and its spin splittings have had only one test against measurement (Sakano et al., arXiv:1205.3005)."}, "notes": ["The bands, and so the gap, were made self-consistent with spin–orbit coupling, with no atom moved.", "The crystal has an inversion, which with time reversal keeps every level twofold, so no band's spins are split.", "Coordinates of k are in the reciprocal axes of the conventional cell.", "The remaining notes are on the crystal's structure and ground state.", "In a crystal of molecules, the gap in r²SCAN+rVV10 was typically 35 to 45% narrower than by G₀W₀ in our tests."], "structure": {"cell": {"a": 8.216, "b": 9.204, "c": 9.194, "alpha": 62.15, "beta": 63.11, "gamma": 66.77}, "sites": [["C", "2i", -0.008, 0.1415, 0.1446], ["C", "2i", 0.0283, 0.8686, 0.3368], ["C", "2i", 0.11, 0.1778, 0.1886], ["C", "2i", 0.1982, 0.0479, 0.3062], ["C", "2i", 0.2857, 0.4682, 0.6917], ["C", "2i", 0.445, 0.5089, 0.2295], ["C", "2i", 0.4626, 0.6336, 0.658], ["C", "2i", 0.4853, 0.6605, 0.1649], ["H", "2i", 0.0267, 0.6474, 0.0717], ["H", "2i", 0.0502, 0.6247, 0.5085], ["H", "2i", 0.0889, 0.3112, 0.6209], ["H", "2i", 0.138, 0.3017, 0.1312], ["H", "2i", 0.1519, 0.7856, 0.0147], ["H", "2i", 0.2137, 0.7953, 0.4682], ["H", "2i", 0.2331, 0.0222, 0.8332], ["H", "2i", 0.3512, 0.2134, 0.8365], ["H", "2i", 0.4019, 0.1991, 0.3816], ["H", "2i", 0.419, 0.775, 0.0799], ["H", "2i", 0.4307, 0.8818, 0.5118], ["H", "2i", 0.4512, 0.9771, 0.7921], ["O", "2i", 0.1547, 0.4521, 0.6696], ["O", "2i", 0.3167, 0.0564, 0.3529], ["O", "2i", 0.3306, 0.0102, 0.8759], ["N", "2i", 0.007, 0.284, 0.5853], ["N", "2i", 0.0517, 0.0107, 0.7798], ["N", "2i", 0.0907, 0.7408, 0.9754], ["N", "2i", 0.1521, 0.8937, 0.3778], ["N", "2i", 0.3324, 0.6173, 0.6206], ["N", "2i", 0.3819, 0.3287, 0.7935], ["N", "2i", 0.504, 0.7824, 0.5889], ["F", "2i", 0.3175, 0.4876, 0.1917]], "relaxed_in": "r²SCAN+rVV10", "starting_structure": "a measured one from the Crystallography Open Database"}, "values": {"r²SCAN_gap_without_the_coupling_eV": 3.24, "r²SCAN_gap_with_the_coupling_eV": 3.24, "valence_top_at": "near k = (0.33, 0.33, 0.5)", "conduction_bottom_at": "zone-boundary point k = (0.5, 0, 0)", "valence_spin_splitting_meV": 0, "valence_spin_splitting_coefficient_α_eV_Å": 0, "conduction_spin_splitting_meV": 0, "conduction_spin_splitting_coefficient_α_eV_Å": 0}, "ground_state": {"method": "r²SCAN+rVV10", "program": "dft", "energy_above_hull_meV_per_atom": 121, "magnetic_order": "none"}, "notes_on_the_results": {"notes": ["Without the coupling, neither edge is a threefold level that lies clear of the other bands, so no split-off energy is given.", "The remaining notes are on the crystal's structure and ground state.", "Its volume ends 7% smaller than in the measured structure from which it began. The calculation leaves out thermal and zero-point expansion."]}, "run_times": {"this_property": ["r²SCAN single point, 2 runs (62 atoms): 6 s (3×3×3 k-mesh) and 31 s (80 k-points) on 16 vCPUs.", "r²SCAN single point with band energies, 3 runs (62 atoms, 3×3×3 k-mesh): from 12 s (bands at 15 k-points) to 23 s (bands at 52 k-points) on 16 vCPUs, summing to 56 s.", "r²SCAN+SOC single point with band energies (62 atoms, 3×3×3 k-mesh, with a search for the band edges over many further k-points): 71 s on 16 vCPUs (Intel Xeon).", "Together these used 44 vCPU-minutes."]}}